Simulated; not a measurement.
{"formula": "Y3Co2Si7", "space_group": "Amm2", "property": "relaxed structure and formation energy", "method": {"name": "r²SCAN", "program": "dft", "known_error": "On alloys and other crystals with few anions or none in our tests, it missed measured formation enthalpies by 0.05 eV per atom and volumes by 1.5% on average. Its competing phases and elements may have used any of our builds. Put on one zero, their energies agreed within 0.13 meV per atom in nine of ten, but about one magnetic run in fifty ended in another state."}, "notes": ["A learned potential took the relaxation's first steps, and DFT finished it. No distortion of lower symmetry was looked for, except any that an order of spins or orbitals brings, so the crystal may be unstable against one.", "The hull is built from a list of measured and predicted phases of these elements, in the same method. Most of those were relaxed by a learned potential and then loosely by DFT, which in a few left the potential's cell as it was.", "In our tests the cohesive energies of 22 transition metals missed by 0.4 eV per atom on average, and a compound carries its elements' errors in proportion.", "The states at the Fermi level are averaged over about 0.1 eV.", "A label such as Y1 counts that element's sites, in the structure's order.", "The formation energy is relative to hcp Y (ferromagnetic in r²SCAN, unlike the real metal; the moments lower that metal by about 40 meV per Y atom), ferromagnetic fcc Co (lower in r²SCAN than its usual form) and diamond Si.", "r²SCAN puts the magnetic metals Cr, Fe and Co too low in energy beside many of their compounds, so one that has been made can seem unstable, most of all where that element is among its competing phases. In our tests, the formation energies of CoSb, Co₂P, Zr₂Co, HfCo₂, FeGe, FeSi and Cr₃Si lay about 0.1 to 0.2 eV per atom above measured ones, but those of Pt's alloys with Cr or Fe (CrPt₃, FePt, FePt₃ and Fe₃Pt) lay about as far below.", "This is the lowest state found from eight collinear starts."], "caution": "Some of these results are doubtful; see the notes after them.", "structure": {"cell": {"a": 4.04, "b": 3.988, "c": 24.656}, "sites": [["Y", "2a", 0, 0, 0], ["Y", "2a", 0, 0, 0.3688], ["Y", "2b", 0.5, 0, 0.6833], ["Co", "2b", 0.5, 0, 0.5548], ["Co", "2b", 0.5, 0, 0.8142], ["Si", "2a", 0, 0, 0.2033], ["Si", "2a", 0, 0, 0.5946], ["Si", "2a", 0, 0, 0.775], ["Si", "2b", 0.5, 0, 0.0942], ["Si", "2b", 0.5, 0, 0.2749], ["Si", "2b", 0.5, 0, 0.4636], ["Si", "2b", 0.5, 0, 0.9061]], "relaxed_in": "r²SCAN", "before_relaxation": {"source": "a calculated one, made by putting other elements into a structure from the Materials Project or the Crystallography Open Database and relaxing it with the learned potential PET-OMat", "space_group": "Amm2", "cell": {"a": 4.056, "b": 4.008, "c": 24.582}, "sites": [["Y", "2a", 0, 0, 0], ["Y", "2a", 0, 0, 0.368], ["Y", "2b", 0.5, 0, 0.6831], ["Co", "2b", 0.5, 0, 0.5546], ["Co", "2b", 0.5, 0, 0.8126], ["Si", "2a", 0, 0, 0.1963], ["Si", "2a", 0, 0, 0.5947], ["Si", "2a", 0, 0, 0.7727], ["Si", "2b", 0.5, 0, 0.0945], ["Si", "2b", 0.5, 0, 0.2727], ["Si", "2b", 0.5, 0, 0.4627], ["Si", "2b", 0.5, 0, 0.9053]]}}, "values": {"formation_energy_eV_per_atom": -0.631, "energy_above_hull_meV_per_atom": 44, "cohesive_energy_eV_per_atom": 5.17, "band_gap_eV": 0.0, "states_at_fermi_level_per_eV_per_atom": 0.46, "unenhanced_sommerfeld_coefficient_mJ_per_K2_per_mol_of_atoms": 1.09, "density_g_per_cm3": 4.86, "volume_Å3_per_atom": 16.55, "magnetic_order": "none", "dimensions_of_bonding": 3, "is_polar": true, "nearest_neighbours_Å": {"Co–Si": 2.22, "Si–Si": 2.45, "Y–Si": 2.88}, "neighbours": {"Y1 and Y2": "10 Si at 2.98 to 3.09 Å and 4 Co at 3.14 Å", "Y3": "12 Si at 2.88 to 3.03 Å and 2 Co at 3.17 and 3.23 Å", "Co1 and Co2": "5 Si at 2.22 to 2.27 Å and 5 Y at 3.14 to 3.23 Å", "Si1": "4 Si (2 at 2.66 and 2 at 2.68 Å) and 4 Y at 2.88 Å", "Si2 and Si4": "2 Co at 2.22 to 2.24 Å (128° apart), 4 Si at 2.84 Å and 4 Y at 2.97 to 3.08 Å", "Si3 and Si5": "2 Co at 2.22 to 2.24 Å (128 to 129° apart), 6 Si at 2.66 to 2.84 Å and 4 Y at 3.01 to 3.07 Å [distorted cuboctahedron]", "Si6 and Si7": "1 Co at 2.25 to 2.27 Å, 2 Si at 2.45 Å and 6 Y at 2.98 to 3.09 Å"}, "shortest_distances_of_other_pairs_Å": {"Y–Y": 3.8, "Co–Co": 3.99}, "lowest_mixture_of_other_formulas": [{"formula": "Y3Si5", "space_group": "P-62c", "share_of_atoms": 0.4, "formation_energy_eV_per_atom": -0.725, "structure_is_from": "our own calculations"}, {"formula": "YCo3Si6", "space_group": "P-3m1", "share_of_atoms": 0.333, "formation_energy_eV_per_atom": -0.557, "structure_is_from": "our own calculations"}, {"formula": "YCoSi2", "space_group": "Cmcm", "share_of_atoms": 0.267, "formation_energy_eV_per_atom": -0.749, "structure_is_from": "the Materials Project"}], "energy_above_that_mixture_meV_per_atom": 44}, "notes_on_the_results": {"notes": ["Another structure of this formula, one from Alexandria in space group Cmmm, lies 3 meV per atom above the crystal, which counts as a tie, and has nearly the same volume."]}, "run_times": {"relaxation_and_ground_state": ["r²SCAN single point, 13 runs: from 10 s (12 atoms, 243 k-points, light settings) to 4.5 min (24 atoms, 144 k-points, spin-polarised, light settings) on 4 vCPUs, summing to 15 min.", "r²SCAN single point, 4 runs: from 13 s (12 atoms, 243 k-points, spin-polarised, light settings) to 2.4 min (24 atoms, 400 k-points, spin-polarised) on 16 vCPUs, summing to 3.5 min.", "r²SCAN single point (24 atoms, 400 k-points, spin-polarised): 7 s on one H100 GPU.", "r²SCAN relaxation, 2 runs (12 atoms): 23 s (200 k-points, 6 steps) and 43 s (560 k-points, 4 steps) on 4 vCPUs.", "r²SCAN relaxation, 2 runs (4 steps): 38 s (12 atoms, 800 k-points) and 85 s (24 atoms, 400 k-points) on 16 vCPUs.", "r²SCAN single point with band energies (12 atoms, 240 k-points, bands at 239 k-points): 49 s on 4 vCPUs (AMD EPYC 9R45).", "Together these used 2.6 vCPU-hours and 7 s of an H100."]}}